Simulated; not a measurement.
{"formula": "Y5In2Si", "space_group": "Pbam", "property": "orbital make-up of the electronic states", "method": {"name": "r²SCAN, with Löwdin's projections of the states", "program": "our DFT code", "known_error": "In our tests on 61 crystals, our DFT code and VASP agreed within 0.05 eV on a centre and 1 point on a share nine times in ten, but another choice of orbitals often changes a share by 10 to 60% of itself, and typically moves a centre by 0.1 eV, or by 0.3 for an early metal's d and 0.7 for a metal's p."}, "notes": ["Our DFT code projects the states on free atoms' orbitals, made orthogonal by Löwdin's method, and our own script averages over energy, so counts and shares are approximate.", "A shell's centre is the mean energy of the middle 80% of its filled states, over all its element's atoms, and its marks are the means around their 10% and 90% points. Its count includes its share of the bonds, so a formally empty shell has one too.", "Energies are from the Fermi level, and states are counted down to −17 eV. A shell may have gaps between its marks, so its centre is a mean and needn't be a level. Weight in a distant band can pull a mark far out, and the centre too.", "Densities of states are of both spins, and are converged to about 5%, except beside narrow peaks and in dips. Those at the Fermi level are averaged over about 0.1 eV, so beside a steep edge they take in its tail.", "The rest of the states lies in shells that aren't named, such as most elements' outer s, or in no orbital, as between the atoms. Most metals' empty p shells aren't projected on, so their neighbours' counts and shares take in part of that weight.", "The d shell of Y is wide enough to take in part of the neighbours' states, so its weight in the filled states and at the Fermi level can be too high.", "These states are calculated without spin–orbit coupling, which would split In 5p."], "values": {"filled_shells": {"Y 4d": {"electrons_per_atom": 2.0, "centre_eV": -1.58, "lower_mark_eV": -4.9, "upper_mark_eV": -0.3}, "In 5s": {"electrons_per_atom": 1.2, "centre_eV": -5.64, "lower_mark_eV": -6.3, "upper_mark_eV": -3.8}, "In 5p": {"electrons_per_atom": 2.6, "centre_eV": -1.53, "lower_mark_eV": -3.3, "upper_mark_eV": -0.5}, "Si 3p": {"electrons_per_atom": 3.2, "centre_eV": -2.2, "lower_mark_eV": -3.2, "upper_mark_eV": -0.9}}, "states_at_the_fermi_level_per_eV_per_atom": 0.56, "mean_states_per_eV_per_atom_in_ranges_from_the_fermi_level": {"−1.5 to 0 eV": 0.82, "−0.3 to 0 eV": 0.64, "0 to 0.3 eV": 0.56, "0 to 1.5 eV": 0.88}, "shares_at_the_fermi_level_percent": {"Y 4d": 76, "In 5p": 13, "Si 3p": 5, "the rest": 6}, "states_at_the_fermi_level_per_eV_per_atom_of_its_element": {"Y 4d": 0.67, "In 5s": 0.008, "In 5p": 0.29, "Si 3p": 0.2}}, "structure": {"cell": {"a": 7.136, "b": 12.64, "c": 4.882}, "sites": [["Y", "2a", 0, 0, 0], ["Y", "4g", 0.1416, 0.2824, 0], ["Y", "4h", 0.17, 0.5855, 0.5], ["In", "4h", 0.0925, 0.838, 0.5], ["Si", "2c", 0, 0.5, 0]], "relaxed_in": "r²SCAN", "starting_structure": "a calculated one from the Alexandria database"}, "ground_state": {"method": "r²SCAN", "program": "our DFT code", "energy_above_hull_meV_per_atom": 59, "magnetic_order": "none"}, "notes_on_the_results": {"notes": ["Within 1.5 eV of the Fermi level the density of states, per eV and atom and averaged over about 0.1 eV, is highest (1.40) at +0.70 eV. It stays above half of that from +0.38 to +1.38 eV. Within 1.5 eV of the Fermi level it is lowest (0.53) at the upper end of that range."]}, "run_times": {"this_property": ["Our DFT code, r²SCAN single point with density of states (16 atoms, 105 k-points, 756-point k-mesh for the density of states): 81 s on 16 vCPUs (Intel Xeon)."]}}